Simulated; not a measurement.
{"formula": "La2AlCrS6", "space_group": "P2_1/c", "property": "electric field gradients and quadrupole couplings", "method": {"name": "r²SCAN", "program": "dft", "known_error": "In our tests on 74 crystals, none a known magnet or with a U, 83 quadrupole couplings lay typically 10% from the measured ones, but small ones can be far off, and in four salts with nearly degenerate d orbitals Fe's Mössbauer splittings were mostly 1.6 to 3 times too large."}, "notes": ["The gradients are for atoms at rest. Vzz is the tensor's principal value of largest size. A coupling is the size of eQVzz/h, for the isotope's tabulated quadrupole moment Q (Stone, IAEA, INDC(NDS)-0833, 2021). A site's number counts its element's sites in the structure's order.", "The gradients are those of the magnetic state, whose order, uneven filling of the orbitals or slight distortion can give a site a gradient or an asymmetry that the structure's symmetry forbids. Where it makes a site's atoms differ, the largest is given. An NQR line leaves out the hyperfine field of that order, which would split it.", "The remaining notes are on the crystal's structure and ground state.", "r²SCAN can choose the wrong magnetic order, or give one to a crystal that really has none."], "caution": "The crystal's structure or ground state is in some doubt; see the notes after the results.", "values": {"sites": {"La": {"Vzz_1e21_V_per_m2": -5.99, "asymmetry": 0.52, "isotope": "139La", "quadrupole_coupling_size_MHz": 29.8, "highest_NQR_line_MHz": 6.22}, "Al": {"Vzz_1e21_V_per_m2": 1.0, "asymmetry": 0.57, "Vzz_axis": "towards a neighbouring S", "isotope": "27Al", "quadrupole_coupling_size_MHz": 3.53, "highest_NQR_line_MHz": 1.0}, "Cr": {"Vzz_1e21_V_per_m2": 2.27, "asymmetry": 0.25, "isotope": "53Cr", "quadrupole_coupling_size_MHz": 8.22, "highest_NQR_line_MHz": 4.15}, "S1": {"Vzz_1e21_V_per_m2": 6.94, "asymmetry": 0.51, "isotope": "33S", "quadrupole_coupling_size_MHz": 11.6, "highest_NQR_line_MHz": 6.07}, "S2": {"Vzz_1e21_V_per_m2": 6.55, "asymmetry": 0.17, "isotope": "33S", "quadrupole_coupling_size_MHz": 11.0, "highest_NQR_line_MHz": 5.53}, "S3": {"Vzz_1e21_V_per_m2": 7.26, "asymmetry": 0.19, "isotope": "33S", "quadrupole_coupling_size_MHz": 12.2, "highest_NQR_line_MHz": 6.13}}}, "structure": {"cell": {"a": 6.442, "b": 6.902, "c": 11.28, "beta": 124.65}, "sites": [["La", "4e", 0.2783, 0.0907, 0.749], ["Al", "2a", 0, 0, 0], ["Cr", "2d", 0.5, 0, 0.5], ["S", "4e", 0.1532, 0.0107, 0.2489], ["S", "4e", 0.2369, 0.6937, 0.046], ["S", "4e", 0.3563, 0.1927, 0.046]], "relaxed_in": "r²SCAN", "starting_structure": "a calculated one from the Alexandria database"}, "ground_state": {"method": "r²SCAN", "program": "dft", "energy_above_hull_meV_per_atom": 51, "magnetic_order": "ferromagnetic"}, "notes_on_the_results": {"notes": ["By Löwdin's projections, Al's p orbital along the axis of Vzz holds 0.56 electrons, and the two across it 0.58 each on average. These counts move charge from anions to cations, so they compare only between sites with like neighbours, and to about 0.03 electron. In our tests an imbalance of under 0.2 electron followed the gradient poorly.", "The remaining notes are on the crystal's structure and ground state.", "Without a U, the gap in r²SCAN of a compound with moments on an open d shell can be several times too narrow."]}, "run_times": {"this_property": ["r²SCAN single point with electric field gradients (20 atoms, 128 k-points, spin-polarised): 35 s on 16 vCPUs (AMD EPYC).", "r²SCAN single point (20 atoms, 128 k-points, spin-polarised): 63 s on 16 vCPUs (AMD EPYC).", "Together these used 26 vCPU-minutes."]}}